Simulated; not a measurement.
{"step": "cyclo[C(CH3)CCCHCH(O)]* → cyclo[C(CH2)CCCHCH(O)]* + H*", "face": "Ir(100)", "about": "Part of a network of reactions for the thermal atomic layer deposition of Ir on itself. The slab was cut from the crystal at rev-vdW-DF2's lattice (a = 3.859 Å), and is 7.7 Å thick, with its lowest 60% of atoms held. In rev-vdW-DF2 its surface energy is 22% above that of the lowest face that was tried, (111). In rev-vdW-DF2's tests of this slab with Cl, CO and an adatom, a finer k-mesh than the energies' moved an energy of adsorption by up to 0.009 eV (0.5%), a wider cell (where the site was the same) by 0.02 eV (0.9%), and more held layers by 0.06 eV (3.3%), where the percentages are of those energies' mean size. This face is as it was cut. A real clean Ir(100) takes on a denser, nearly hexagonal top layer, which many adsorbates undo, and which wasn't calculated.", "method": "Plane-wave PAW DFT in our DFT code. rev-vdW-DF2 made the structures and vibrations, from starts that learned potentials proposed, and r²SCAN+rVV10, optB88-vdW and RPBE are single points on those structures. optB88-vdW is close kin to rev-vdW-DF2, so their agreement shows little, and RPBE has no dispersion, so it binds large fragments too weakly. A star marks what is adsorbed. Each fragment is alone in its cell on a clean face, where a film that grows is crowded and rough. Energies are electronic, with no zero-point energy unless they say so. The slab is Ir80, with its lowest 48 atoms held, in a cell of 1.19 nm² by 25 Å, with a dipole correction. Its k-mesh is 2×2 shifted for structures and 3×3 shifted for energies, which are extrapolated from a Gaussian smearing of 0.2 eV. Each energy had a search for lower electronic states. rev-vdW-DF2's also tested for a magnet, and the other methods have spin only where it found one. Wavenumbers are with the slab held still, so by the reduced mass the stretch of a bond to one of its atoms is too low, by up to about half where that atom is much the lighter. Reactants and products are each at their lowest found, and apart, from runs that aren't among those timed here. Atoms count as bonded within 1.22 times the sum of their covalent radii plus 0.1 Å, and hollows of different stacking aren't told apart.", "search": "The learned potential PET-MAD began 18 scans and 40 guesses with the bonds half made, and refined the lowest, which it also tried at 24 other places. Another learned potential climbed from 32 copies of the lowest tops. DFT tried 2 of the lowest paths, and a lower one may exist. Moves between sites and conformers are taken to be faster than the step. One calculator jumped between all these structures, which is the likely cause of any warning on its trajectory's energy.", "known_errors": ["Against 15 barriers of small molecules on Ru, Rh, Ir and NiAl, derived from measurements (three are those of functionals that match molecular beams, one of them RPBE), the mean absolute error was 0.41 eV (46% of the mean size) in rev-vdW-DF2, 0.50 (55%) in r²SCAN+rVV10, 0.35 (39%) in optB88-vdW and 0.16 (18%) in RPBE. On average rev-vdW-DF2 put the 7 from the gas 0.56 eV (77%) too low, the 5 splittings on the surface 0.29 eV (31%) too low and the 3 recombinations 0.28 eV (22%) too high. In rev-vdW-DF2, 29 differences between them of over 0.2 eV (0.87 on average) were 58% off, and 86% had the right sign. So rev-vdW-DF2 missed our pass mark (0.2 eV and 25%, with differences under 50% off and 85% right in sign). RPBE met it. Trends between faces are barely tested. No measured case had a halogen, a precursor or a large ligand, or was on Mo or a silicide.", "A random 162 steps were searched again on PET-MAD alone, about three times as hard and from another seed. In rev-vdW-DF2 its top was over 0.1 eV lower (about 14% of a typical barrier) in 24, and that much higher in 11. Only 10 of the lower ones were converged saddles that lead to the products, and those were at most 0.5 eV lower.", "As a test of the program alone, VASP made r²SCAN+rVV10 single points on the same structures for 1099 steps of smaller fragments without spin. Its barriers differed from our DFT code's by a mean 0.004 eV (0.6% of their mean size), and by at most 0.03."], "outcome": "The top is a saddle that was converged on DFT's forces, with a negative curvature along its mode. DFT relaxations from its two sides gave the structures before and after it. Those could stop at 0.05 eV/Å, so either may be a shelf and no true minimum.", "top_above_the_reactants_eV": {"rev-vdW-DF2": 0.74, "r²SCAN+rVV10": 0.72, "optB88-vdW": 0.82, "RPBE": 0.88, "range": "0.16 eV, 20% of their mean size (0.10 eV without RPBE)"}, "reaction_energy_eV": {"rev-vdW-DF2": -0.05, "r²SCAN+rVV10": -0.13, "optB88-vdW": 0.02, "RPBE": 0.06, "range": "0.19 eV, of values near zero (0.15 eV without RPBE)", "signs": "differ, but only by RPBE's"}, "rates": {"about": "By transition-state theory, at kT/h over the highest in free energy of the top and the two sides, with no tunnelling, diffusion or count of equivalent paths. Where two fragments meet, a constant is per site, and is to be multiplied by both coverages. The adsorbate's atoms vibrate harmonically on a rigid slab, with imaginary modes and those under 50 cm⁻¹ raised to that, which understates the entropy of what is loosely bound.", "°C": [200, 300, 400], "forward": {"rev-vdW-DF2_zero_point_change_to_the_top_eV": -0.16, "rev-vdW-DF2_prefactor_over_the_top_at_300_°C_per_s": "5.2e+12", "log10_rate_constant_per_s": {"rev-vdW-DF2": [6.5, 7.6, 8.4], "r²SCAN+rVV10": [6.7, 7.8, 8.6], "optB88-vdW": [5.6, 6.9, 7.8], "RPBE": [5.0, 6.4, 7.4], "range": [1.7, 1.4, 1.2], "range_without_RPBE": [1.1, 0.9, 0.8]}}, "backward": {"rev-vdW-DF2_zero_point_change_to_the_top_eV": -0.02, "rev-vdW-DF2_prefactor_over_the_top_at_300_°C_per_s": "8.5e+12", "log10_rate_constant_per_s": {"rev-vdW-DF2": [4.6, 6.1, 7.2], "r²SCAN+rVV10": [4.0, 5.6, 6.8], "optB88-vdW": [4.5, 6.0, 7.1], "RPBE": [4.3, 5.8, 6.9], "range": [0.6, 0.5, 0.4], "range_without_RPBE": [0.6, 0.5, 0.4]}}}, "in_rev-vdW-DF2": {"apart": {"cyclo[C(CH3)CCCHCH(O)]*": "C to 1 Ir (×2); C to 2 Ir (×2); O to 2 Ir", "cyclo[C(CH2)CCCHCH(O)]*": "C to 1 Ir (×3); C to 2 Ir (×2); O to 1 Ir", "H*": "H to 2 Ir"}, "along_the_path": {"before": {"eV_against_the_top_on_the_structures_mesh": -0.74, "parting_C1–H2_Å": 1.1, "bonded": "C to 1 Ir (×2); C to 2 Ir (×2); O to 2 Ir"}, "top": {"eV_against_the_top_on_the_structures_mesh": 0.0, "parting_C1–H2_Å": 1.53, "bonded": "H to 1 Ir; C to 1 Ir (×2); C to 2 Ir (×2); O to 1 Ir"}, "after": {"eV_against_the_top_on_the_structures_mesh": -0.59, "parting_C1–H2_Å": 2.46, "bonded": "C to 1 Ir (×3); H to 2 Ir; C to 2 Ir (×2); O to 1 Ir"}}, "at_the_top": {"bonds_to_the_slab_Å": {"H2–Ir(s)": [1.71], "C5–Ir(s)": [2.08], "C6–Ir(s)": [2.03, 2.15], "C7–Ir(s)": [2.09, 2.18], "C8–Ir(s)": [2.12], "O12–Ir(s)": [2.13]}, "own_bonds_Å": {"C1–C5": 1.48, "C5–C6": 1.48, "C6–C7": 1.46, "C7–C8": 1.46, "C5–C10": 1.56, "C8–C10": 1.55, "C10–O12": 1.48}, "bader_charge_e": -0.91, "bader_charges_e": {"C1": -0.08, "C5": -0.09, "C6": -0.24, "C7": -0.22, "C8": -0.1, "C10": 0.44, "O12": -0.88}, "work_function_eV": {"clean": 5.81, "with_it": 4.97}, "d_band_centre_of_the_bonded_atoms_when_clean_eV": -2.02, "largest_move_of_a_slab_atom_Å": 0.15, "wavenumbers_cm-1": "943i 143 191 250 264 329 346 420 448 458 501 530 573 592 664 727 768 793 840 853 902 990 1024 1045 1115 1146 1171 1221 1241 1261 1374 1734 2917 2975 3063 3077", "structure_Å": "C1 0.00 0.00 2.30; H2 0.92 -0.87 1.45; H3 -0.93 -0.51 2.59; H4 0.81 -0.19 3.02; C5 -0.16 1.43 1.95; C6 -1.43 2.00 1.44; C7 -1.39 3.46 1.50; C8 -0.11 3.86 2.09; H9 0.03 4.76 2.69; C10 0.76 2.61 2.40; H11 1.01 2.55 3.47; O12 2.08 2.67 1.74; Ir(s) -0.09 -1.22 0.11; Ir(s) -0.04 1.48 -0.12; Ir(s) -2.86 1.44 0.11; Ir(s) -2.78 4.23 0.15; Ir(s) -0.02 4.26 0.01; Ir(s) 2.63 1.46 0.08"}}, "run_times": ["a search for a fragment's poses with the learned potential PET-MAD (92 atoms): 716 s on 16 vCPUs (AMD EPYC).", "a search for a step's saddles with the learned potential PET-MAD (92 atoms): 792 s on 16 vCPUs (Intel Xeon).", "rev-vdW-DF2 search for a saddle and its ends in our DFT code, with the learned potential PET-MAD choosing the steps (92 atoms): 2,751 s on 16 vCPUs (Intel Xeon).", "rev-vdW-DF2 relaxation of a slab in our DFT code (80 atoms): 58 s on 16 vCPUs (Intel Xeon).", "rev-vdW-DF2 single point on a slab in our DFT code, with a search for lower electronic states, 3 runs (80 to 92 atoms): 29 to 641 s each on 16 vCPUs (AMD EPYC).", "r²SCAN+rVV10 single point on a slab in our DFT code, with a search for lower electronic states, 2 runs (80 to 92 atoms): 193 to 392 s each on 16 vCPUs (AMD EPYC, Intel Xeon).", "optB88-vdW single point on a slab in our DFT code, with a search for lower electronic states, 2 runs (80 to 92 atoms): 49 to 261 s each on 16 vCPUs (AMD EPYC, Intel Xeon).", "RPBE single point on a slab in our DFT code, with a search for lower electronic states, 2 runs (80 to 92 atoms): 56 to 64 s each on 16 vCPUs (AMD EPYC).", "searches for saddles and their ends with a learned potential, and not DFT (92 atoms): 24 s on one shared H100.", "rev-vdW-DF2 force constants of an adsorbate by finite differences in our DFT code, 2 runs (92 atoms): 1,145 to 1,242 s each on 16 vCPUs (AMD EPYC, Intel Xeon)."]}